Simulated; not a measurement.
{"formula": "CaSnF6", "space_group": "P312", "property": "effective masses", "method": {"name": "r²SCAN without spin–orbit coupling or phonons, as the bare bands' conductivity masses, averaged over each edge's carriers at 300 K", "program": "The DFT code and BoltzTraP2 26.3.1", "known_error": "We have no test on bands as narrow as its holes', whose masses depend strongly on the functional, and whose real carriers often hop as small polarons, while in our tests the electrons' masses of 12 semiconductors were 8% off HSE06's."}, "notes": ["A carrier's mass is the harmonic mean over directions.", "The distance to the next band is the least at one k-point, among the states within 0.1 eV of the edge.", "Coordinates of k are in the reciprocal axes of the conventional cell.", "The remaining notes are on the crystal's structure and ground state.", "The gap of a halide in r²SCAN is typically 25 to 35% too narrow, by our tests."], "caution": "The crystal's structure or ground state is in some doubt; see the notes after the results.", "structure": {"cell": {"a": 5.251, "c": 5.105}, "sites": [["Ca", "1a", 0, 0, 0], ["Sn", "1d", "1/3", "2/3", 0.5], ["F", "6l", 0.037, 0.3576, 0.2713]], "relaxed_in": "r²SCAN", "starting_structure": "a calculated one from the Alexandria database"}, "values": {"electron_mass_mₑ": 0.74, "electron_masses_by_direction_mₑ": {"in the ab plane": 0.76, "along c": 0.71}, "electron_density_of_states_mass_mₑ": 0.73, "effective_density_of_conduction_states_at_300_K_per_cm3": 1.6e+19, "conduction_bottom_at": "Γ", "distance_to_the_next_conduction_band_eV": 3.94, "hole_mass_mₑ": 36, "hole_masses_by_direction_mₑ": {"in the ab plane": 34, "along c": 42}, "hole_density_of_states_mass_mₑ": 36, "effective_density_of_valence_states_at_300_K_per_cm3": 5.4e+21, "valence_top_at": "near k = (0, 0, 0.38)", "distance_to_the_next_valence_band_eV": 0.0}, "ground_state": {"method": "r²SCAN", "program": "dft", "energy_above_hull_meV_per_atom": 7, "magnetic_order": "none"}, "notes_on_the_results": {"notes": ["The remaining notes are on the crystal's structure and ground state.", "The crystal lies 7 meV per atom above another structure of this formula, one from the Materials Project in space group R-3."]}, "run_times": {"this_property": ["r²SCAN single point with band energies, 3 runs (8 atoms, 96 k-points): from 9 s (bands at 34 k-points) to 17 s (bands at 95 k-points) on 4 vCPUs, summing to 40 s.", "r²SCAN single point with band energies, 2 runs (8 atoms, 96 k-points, bands at 320 k-points): 10 to 11 s each on 16 vCPUs (AMD EPYC).", "BoltzTraP2, band interpolation and Boltzmann transport (8 atoms, 8 bands, 154 irreducible k-points): 7 s on 4 vCPUs (AMD EPYC).", "Together these used 8.7 vCPU-minutes."]}}